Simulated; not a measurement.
{"formula": "C3H9Cl4SSb", "space_group": "C2/c", "property": "orbital make-up of the electronic states", "method": {"name": "r²SCAN+rVV10, with Löwdin's projections of the states", "program": "our DFT code", "known_error": "In our tests on 61 crystals, our DFT code and VASP agreed within 0.05 eV on a centre and 1 point on a share nine times in ten, but another choice of orbitals often changes a share by 10 to 60% of itself, and typically moves a centre by 0.1 eV, or by 0.3 for an early metal's d and 0.7 for a metal's p."}, "notes": ["Our DFT code projects the states on free atoms' orbitals, made orthogonal by Löwdin's method, and our own script averages over energy, so counts and shares are approximate.", "A shell's centre is the mean energy of the middle 80% of its filled states, over all its element's atoms, and its marks are the means around their 10% and 90% points. Its count includes its share of the bonds, so a formally empty shell has one too.", "Energies are from the valence-band top, and states are counted down to −12 eV, or −17 for Sb 5s, Sb 5p, C 2p, S 3p and Cl 3p. A shell may have gaps between its marks, so its centre is a mean and needn't be a level. Weight in a distant band can pull a mark far out, and the centre too.", "The shares of the highest filled and the lowest empty state are means over any states that are degenerate with them. Those within 0.3 eV can differ, since a flatter band nearby can outweigh that state.", "The rest of the states lies in shells that aren't named, such as most elements' outer s, or in no orbital, as between the atoms.", "These states are calculated without spin–orbit coupling, which would split Sb 5p.", "The remaining notes are on the crystal's structure and ground state.", "The gap in r²SCAN+rVV10 is typically 20 to 30% too narrow, by our tests.", "With spin–orbit coupling a gap in r²SCAN+rVV10 is usually too narrow, so it needn't be nearer the real one than the gap without."], "caution": "The crystal's structure or ground state is in some doubt; see the notes after the results.", "structure": {"cell": {"a": 12.961, "b": 13.059, "c": 12.114, "beta": 91.28}, "sites": [["Sb", "8f", 0.0419, 0.2142, 0.9286], ["C", "8f", 0.1594, 0.4313, 0.2064], ["C", "8f", 0.1833, 0.0684, 0.2383], ["C", "8f", 0.2341, 0.4383, 0.5473], ["H", "8f", 0.1082, 0.4948, 0.2245], ["H", "8f", 0.1184, 0.1115, 0.2701], ["H", "8f", 0.1269, 0.3822, 0.1419], ["H", "8f", 0.1576, 0.0236, 0.1668], ["H", "8f", 0.1776, 0.3861, 0.2798], ["H", "8f", 0.1783, 0.3839, 0.5787], ["H", "8f", 0.1983, 0.488, 0.4851], ["H", "8f", 0.1982, 0.0998, 0.4849], ["H", "8f", 0.2475, 0.1186, 0.2189], ["S", "8f", 0.2216, 0.0205, 0.8438], ["Cl", "4a", 0, 0, 0], ["Cl", "4c", 0.25, 0.25, 0], ["Cl", "8f", 0.0356, 0.2514, 0.3968], ["Cl", "8f", 0.045, 0.3982, 0.8945], ["Cl", "8f", 0.1292, 0.2051, 0.6755]], "relaxed_in": "r²SCAN+rVV10", "starting_structure": "a measured one from the Crystallography Open Database"}, "values": {"filled_shells": {"Sb 5s": {"electrons_per_atom": 1.9, "centre_eV": -7.35, "lower_mark_eV": -13.0, "upper_mark_eV": -0.6}, "Sb 5p": {"electrons_per_atom": 2.0, "centre_eV": null, "lower_mark_eV": null, "upper_mark_eV": -2.1}, "C 2p": {"electrons_per_atom": 3.4, "centre_eV": -5.35, "lower_mark_eV": null, "upper_mark_eV": -3.6}, "H 1s": {"electrons_per_atom": 0.6, "centre_eV": -5.41, "lower_mark_eV": -8.5, "upper_mark_eV": -3.7}, "S 3p": {"electrons_per_atom": 3.6, "centre_eV": null, "lower_mark_eV": null, "upper_mark_eV": -1.9}, "Cl 3p": {"electrons_per_atom": 5.5, "centre_eV": -2.13, "lower_mark_eV": -4.2, "upper_mark_eV": -1.0}}, "shares_within_0.3_eV_of_the_valence_band_top_percent": {"Cl 3p": 71, "Sb 5s": 21, "Sb 5p": 5, "the rest": 1}, "shares_within_0.3_eV_of_the_conduction_band_bottom_percent": {"Sb 5p": 65, "Cl 3p": 22, "H 1s": 1, "C 2p": 1, "Sb 5s": 1, "the rest": 11}, "shares_of_the_highest_filled_state_percent": {"Cl 3p": 72, "Sb 5s": 23, "Sb 5p": 4, "the rest": 1}, "shares_of_the_lowest_empty_state_percent": {"Sb 5p": 65, "Cl 3p": 21, "H 1s": 1, "Sb 5s": 1, "C 2p": 1, "S 3p": 1, "the rest": 11}}, "ground_state": {"method": "r²SCAN+rVV10", "program": "our DFT code", "energy_above_hull_meV_per_atom": 0, "magnetic_order": "none"}, "notes_on_the_results": {"notes": ["Part of Sb 5p lies far down, among the s bands, which pull its lower mark down to −14.7 eV, and can pull its centre too, which comes out at −5.06 eV, so neither is given as a value.", "Part of S 3p lies far down, among the s bands, which pull its lower mark down to −12.4 eV, and can pull its centre too, which comes out at −5.40 eV, so neither is given as a value.", "Part of C 2p lies far down, among the s bands, which pull its lower mark down to −7.1 eV, so that isn't given as a value.", "The remaining notes are on the crystal's structure and ground state.", "The ground state's band edges weren't searched for again with spin–orbit coupling, so its gap with that may be too wide."]}, "run_times": {"this_property": ["Our DFT code, r²SCAN+rVV10 single point with density of states (72 atoms, 3×3×3 k-mesh, 180-point k-mesh for the density of states): 2.1 min on 16 vCPUs (AMD EPYC)."]}}